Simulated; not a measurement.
{"layers_of": "acac", "formula": "C5H7O2", "series": "Only the coverage changes.", "abbreviations": {"acac": "acetylacetonate, C5H7O2"}, "face": "Rh(211)", "about": "Part of a network of reactions for the thermal atomic layer deposition of Rh on itself. The slab was cut from the crystal at rev-vdW-DF2's lattice (a = 3.811 Å), and is 8.4 Å thick, with its lowest 50% of atoms held. It has (111) terraces three atoms wide, between (100) steps. In rev-vdW-DF2's tests of this slab with Cl, CO and an adatom, a finer k-mesh than the energies' moved an energy of adsorption by up to 0.02 eV (1.3%), a wider cell (where the site was the same) by 0.006 eV (0.4%), and more held layers by 0.03 eV (1.7%), where the percentages are of those energies' mean size. The clean slab has no moment in rev-vdW-DF2, but r²SCAN+rVV10 has a magnetic state that is 2 meV an atom lower, which isn't used.", "method": "Plane-wave PAW DFT in our DFT code. rev-vdW-DF2 made the structures and vibrations, from starts that learned potentials proposed, and r²SCAN+rVV10, optB88-vdW and RPBE are single points on those structures. optB88-vdW is close kin to rev-vdW-DF2, so their agreement shows little. RPBE has no dispersion, so it binds large fragments too weakly, to the slab and to each other. A star marks what is adsorbed. Energies are electronic, with no zero-point energy unless they say so. PET-MAD ran with D3 dispersion. The slab is Rh120, with its lowest 60 atoms held, in a cell of 1.78 nm² by 27.5 Å, with a dipole correction. Its k-mesh is 2×2 shifted for structures and 2×2 shifted for energies, which are extrapolated from a Gaussian smearing of 0.2 eV. Each energy had a search for lower electronic states. rev-vdW-DF2's also tested for a magnet, and the other methods have spin only where it found one. Each layer is the lowest that was found with every copy whole and touching the slab, and with no atom of the slab over about 1.8 Å from its site. It has to repeat with the cell, so an order that doesn't fit is missed. Copies may not come within bonding distance, of about 1.25 single bonds, except by metal, Si or B atoms, or as bare P. Nothing here tests a layer against breaking up, or against a compound of the film. The cell holds only a few copies, and some counts can't pack evenly in it. So where the binding jumps, and by how much, depends on the cell as well as on the ligand. ", "known_errors": ["Against 9 binding energies of H, O and small molecules on Ru, Rh and Ir, derived from measurements, the mean absolute error was 0.33 eV (29% of the mean size) in rev-vdW-DF2, 0.49 (43%) in r²SCAN+rVV10, 0.33 (29%) in optB88-vdW and 0.29 (25%) in RPBE. In rev-vdW-DF2, all of them were too strong. RPBE's error is mostly that of NH₃ and two alkanes, which it binds too weakly or not at all. In rev-vdW-DF2, 7 differences between them of over 0.2 eV (0.61 on average) were 25% off, and 100% had the right sign. So rev-vdW-DF2 missed our pass mark (0.2 eV and 25%, with differences under 50% off and 85% right in sign). Trends between faces are barely tested. No measured case had a halogen, a precursor or a large ligand, or was on Mo or a compound.", "Against the 7 densest layers seen in vacuum on Ru and Rh, the mean absolute error was 0.10 of a layer (17% of the mean size) in rev-vdW-DF2, 0.14 (23%) in r²SCAN+rVV10, 0.10 (17%) in optB88-vdW and 0.08 (14%) in RPBE. Ours end where one more molecule binds by under 30 kT, partly at assumed temperatures, and Cl's and Br's were 56% and 31% too dense in rev-vdW-DF2, though slow sticking may limit the measured ones. Against 2 measured falls of binding with coverage on Ru, the mean absolute error was 0.18 eV (41% of the mean size) in rev-vdW-DF2, 0.15 (34%) in r²SCAN+rVV10, 0.18 (40%) in optB88-vdW and 0.07 (16%) in RPBE. So rev-vdW-DF2 met our pass mark (20% in the layers, and 0.2 eV and 50% in the falls). No measured case was of a large ligand, or on Mo or a compound.", "For 42 random fragments and faces, a search twice as long from another seed differed by 0.010 eV a copy on average over 216 counts (4% of their mean change with coverage), and 0.24 at worst, where no atom of the slab had moved by over 0.8 Å. Where one had, it was 0.037 eV a copy on average over 69 counts (11% of their mean change with coverage), and 0.23 at worst.", "In 54 random cases with no spin in the narrower cells, VASP's r²SCAN+rVV10 gave the changes in a copy's mean energy with coverage within 0.011 eV of this program's on average (2.4% of their mean size), and 0.05 eV at worst."], "search": "At each count the learned potential PET-MAD began 64 to 112 relaxations, of ordered and random arrangements and of changes to the lowest. Another learned potential also ranked the lowest, with short anneals. DFT relaxed up to 5 of each count, and a lower one may exist.", "reaction": "5 CH4(g) + 2 H2O(g) → acac* + 8.5 H2(g)", "how_to_read": "A further copy's energy is the mean for those added since the row before. Structures have z from the clean slab's highest atom, and leave out H. Distances between copies leave out H.", "clean_face_in_rev-vdW-DF2": {"sides_Å": [[13.48, 0.0], [-2.7, 13.2]], "repeats_of_its_smallest_cell": 10, "work_function_eV": 5.14, "highest_atoms_Å": "Rh 2.42 10.12 -2.24; Rh 8.89 11.44 -2.24; Rh 2.96 7.48 -2.24; Rh 9.43 8.80 -2.24; Rh 3.50 4.84 -2.24; Rh 9.97 6.16 -2.24; Rh 4.04 2.20 -2.24; Rh 10.51 3.52 -2.24; Rh 1.88 12.76 -2.24; Rh 11.05 0.88 -2.24; Rh -2.16 10.57 -1.38; Rh 4.31 11.89 -1.38; Rh -1.62 7.93 -1.38; Rh 4.85 9.25 -1.38; Rh -1.08 5.28 -1.37; Rh 5.39 6.61 -1.38; Rh -0.54 2.64 -1.38; Rh 5.93 3.96 -1.38; Rh 0.00 0.00 -1.38; Rh 6.47 1.32 -1.38; Rh 0.26 9.68 -0.72; Rh 6.73 11.00 -0.72; Rh 0.80 7.04 -0.72; Rh 7.26 8.36 -0.72; Rh 1.33 4.40 -0.72; Rh 7.80 5.72 -0.72; Rh 1.87 1.76 -0.72; Rh 8.34 3.08 -0.72; Rh -0.28 12.32 -0.72; Rh 8.88 0.44 -0.72; Rh 2.10 11.43 0.00; Rh 8.56 12.75 0.00; Rh 2.64 8.79 0.00; Rh 9.10 10.11 0.00; Rh 3.18 6.15 0.00; Rh 9.64 7.47 0.00; Rh 3.71 3.51 0.00; Rh 10.18 4.83 0.00; Rh 4.25 0.87 0.00; Rh 10.72 2.19 0.00"}, "layers": [{"copies": 1, "per_nm²": 0.6, "each_further_copy_eV": {"rev-vdW-DF2": 3.63, "r²SCAN+rVV10": 3.96, "optB88-vdW": 3.47, "RPBE": 5.85, "range": "2.38 eV, 56% of their mean size (0.49 eV without RPBE)", "signs": "agree"}, "in_rev-vdW-DF2": {"copies_by_their_bonds": {"C to 1 Rh (×2); O to 1 Rh (×2)": 1}, "bonds_to_the_slab_Å": {"C–Rh": "2.15 to 2.21", "O–Rh": "2.01 to 2.09"}, "mean_bader_charge_e": -0.55, "work_function_eV": 4.88, "largest_move_of_a_slab_atom_Å": 0.09, "structure_Å": "C 7.80 6.24 2.80; C 9.21 6.06 2.29; O 9.92 7.12 2.11; C 9.69 4.71 2.12; C 11.05 4.24 1.96; C 12.27 5.04 2.33; O 11.23 2.92 1.90"}}, {"copies": 2, "per_nm²": 1.1, "each_further_copy_eV": {"rev-vdW-DF2": 3.56, "r²SCAN+rVV10": 3.9, "optB88-vdW": 3.39, "RPBE": 5.87, "range": "2.48 eV, 59% of their mean size (0.51 eV without RPBE)", "signs": "agree"}, "mean_of_all_copies_eV": {"rev-vdW-DF2": 3.6, "r²SCAN+rVV10": 3.93, "optB88-vdW": 3.43, "RPBE": 5.86}, "in_rev-vdW-DF2": {"copies_by_their_bonds": {"C to 1 Rh (×2); O to 1 Rh (×2)": 2}, "bonds_to_the_slab_Å": {"C–Rh": "2.15 to 2.20", "O–Rh": "2.02 to 2.09"}, "to_the_nearest_other_copy_Å": "4.19", "mean_bader_charge_e": -0.57, "work_function_eV": 4.69, "largest_move_of_a_slab_atom_Å": 0.09, "structure_Å": "C 4.10 12.02 2.33; C 2.67 12.31 1.96; O 2.34 13.60 1.90; C 1.59 11.36 2.12; C 1.65 9.92 2.29; C 0.42 9.23 2.79; O 2.72 9.22 2.11; C 12.18 5.42 2.33; C 10.76 5.71 1.96; O 10.43 7.00 1.90; C 9.67 4.76 2.12; C 9.73 3.32 2.28; C 8.49 2.63 2.78; O 10.80 2.61 2.11"}}, {"copies": 3, "per_nm²": 1.7, "each_further_copy_eV": {"rev-vdW-DF2": 3.74, "r²SCAN+rVV10": 4.12, "optB88-vdW": 3.52, "RPBE": 6.26, "range": "2.74 eV, 62% of their mean size (0.60 eV without RPBE)", "signs": "agree"}, "mean_of_all_copies_eV": {"rev-vdW-DF2": 3.64, "r²SCAN+rVV10": 4.0, "optB88-vdW": 3.46, "RPBE": 5.99}, "in_rev-vdW-DF2": {"copies_by_their_bonds": {"C to 1 Rh (×2); O to 1 Rh (×2)": 2, "C to 1 Rh (×3); O to 1 Rh (×2)": 1}, "bonds_to_the_slab_Å": {"C–Rh": "2.12 to 2.46", "O–Rh": "2.00 to 2.14"}, "to_the_nearest_other_copy_Å": "3.21 to 3.38", "mean_bader_charge_e": -0.56, "work_function_eV": 4.52, "largest_move_of_a_slab_atom_Å": 0.1, "structure_Å": "C 8.06 6.92 2.67; C 9.42 6.65 2.09; O 9.78 5.38 2.01; C 10.48 7.64 2.01; C 10.38 9.08 2.09; C 11.67 9.84 2.30; O 9.27 9.75 2.15; C 2.87 0.23 2.74; C 4.22 0.09 2.10; O 4.71 -1.15 2.03; C 5.16 1.19 1.94; C 4.92 2.62 2.07; C 6.13 3.48 2.33; O 3.74 3.16 2.15; C 8.36 -1.52 3.05; C 9.07 -0.57 2.12; O 8.35 0.20 1.41; C 10.52 -0.59 2.10; C 11.35 0.61 2.10; C 12.74 0.53 2.66; O 10.84 1.83 2.01"}}, {"copies": 4, "per_nm²": 2.2, "each_further_copy_eV": {"rev-vdW-DF2": 3.64, "r²SCAN+rVV10": 3.98, "optB88-vdW": 3.38, "RPBE": 6.25, "range": "2.87 eV, 67% of their mean size (0.60 eV without RPBE)", "signs": "agree"}, "mean_of_all_copies_eV": {"rev-vdW-DF2": 3.64, "r²SCAN+rVV10": 3.99, "optB88-vdW": 3.44, "RPBE": 6.06}, "in_rev-vdW-DF2": {"copies_by_their_bonds": {"C to 1 Rh (×2); O to 1 Rh (×2)": 4}, "bonds_to_the_slab_Å": {"C–Rh": "2.13 to 2.33", "O–Rh": "2.01 to 2.15"}, "to_the_nearest_other_copy_Å": "3.23", "mean_bader_charge_e": -0.56, "work_function_eV": 4.33, "largest_move_of_a_slab_atom_Å": 0.1, "structure_Å": "C 8.24 6.87 2.75; C 9.58 6.65 2.10; O 9.99 5.39 2.03; C 10.59 7.68 1.96; C 10.44 9.12 2.07; C 11.71 9.91 2.26; O 9.30 9.75 2.16; C 2.85 0.27 2.75; C 4.19 0.05 2.10; O 4.59 -1.21 2.02; C 5.20 1.08 1.96; C 5.05 2.52 2.07; C 6.32 3.30 2.26; O 3.92 3.15 2.16; C 8.42 -1.75 2.79; C 9.11 -0.64 2.04; O 8.38 0.20 1.43; C 10.56 -0.57 2.11; C 11.34 0.65 2.11; C 12.75 0.60 2.67; O 10.81 1.85 2.02; C 0.32 4.87 2.81; C 1.02 5.97 2.05; O 0.29 6.80 1.43; C 2.47 6.03 2.11; C 3.26 7.24 2.11; C 4.66 7.19 2.67; O 2.73 8.45 2.02"}}, {"copies": 5, "per_nm²": 2.8, "each_further_copy_eV": {"rev-vdW-DF2": 5.54, "r²SCAN+rVV10": 5.89, "optB88-vdW": 5.2, "RPBE": 8.25, "range": "3.05 eV, 49% of their mean size (0.69 eV without RPBE)", "signs": "agree"}, "mean_of_all_copies_eV": {"rev-vdW-DF2": 4.02, "r²SCAN+rVV10": 4.37, "optB88-vdW": 3.79, "RPBE": 6.5}, "in_rev-vdW-DF2": {"copies_by_their_bonds": {"C to 1 Rh (×2); O to 1 Rh (×2)": 4, "O to 1 Rh (×2)": 1}, "bonds_to_the_slab_Å": {"C–Rh": "2.13 to 2.48", "O–Rh": "2.00 to 2.17"}, "to_the_nearest_other_copy_Å": "2.75 to 3.24", "mean_bader_charge_e": -0.57, "work_function_eV": 3.84, "largest_move_of_a_slab_atom_Å": 0.16, "structure_Å": "C 7.93 -0.07 2.51; C 9.01 -0.92 1.91; O 8.65 -2.02 1.38; C 10.43 -0.60 2.03; C 11.02 0.69 2.27; C 12.33 0.82 2.99; O 10.36 1.81 2.05; C 0.94 8.74 2.66; C 2.11 9.49 2.08; O 1.99 10.81 2.01; C 3.45 8.94 2.00; C 3.87 7.56 2.12; C 5.32 7.34 2.42; O 3.07 6.54 2.16; C 12.30 11.65 2.80; C 11.06 10.90 2.39; O 10.75 11.04 1.15; C 10.34 10.14 3.33; C 9.12 9.47 3.09; C 8.45 8.73 4.21; O 8.47 9.45 1.98; C 1.22 3.88 2.23; C 2.27 2.90 1.79; O 1.80 1.71 1.43; C 3.64 3.11 2.27; C 4.43 1.99 2.74; C 4.99 2.04 4.13; O 4.59 0.92 2.09; C 12.04 5.86 2.59; C 10.63 5.97 2.10; O 10.19 7.20 1.94; C 9.76 4.83 2.19; C 8.34 4.78 1.97; C 7.59 3.59 2.49; O 7.64 5.74 1.47"}}, {"copies": 6, "per_nm²": 3.4, "each_further_copy_eV": {"rev-vdW-DF2": 5.88, "r²SCAN+rVV10": 6.46, "optB88-vdW": 5.49, "RPBE": 8.42, "range": "2.93 eV, 45% of their mean size (0.97 eV without RPBE)", "signs": "agree"}, "mean_of_all_copies_eV": {"rev-vdW-DF2": 4.33, "r²SCAN+rVV10": 4.72, "optB88-vdW": 4.07, "RPBE": 6.82}, "in_rev-vdW-DF2": {"copies_by_their_bonds": {"C to 1 Rh (×2); O to 1 Rh (×2)": 3, "O to 1 Rh (×2)": 2, "C to 1 Rh; O to 1 Rh": 1}, "bonds_to_the_slab_Å": {"C–Rh": "2.13 to 2.45", "O–Rh": "2.03 to 2.13"}, "to_the_nearest_other_copy_Å": "2.74 to 2.97", "mean_bader_charge_e": -0.54, "work_function_eV": 3.83, "largest_move_of_a_slab_atom_Å": 0.19, "structure_Å": "C 2.46 10.50 4.17; C 2.71 10.47 2.69; O 2.07 11.36 2.04; C 3.64 9.60 2.02; C 4.60 8.79 2.81; C 5.73 8.14 2.06; O 4.54 8.68 4.04; C 11.55 5.30 2.80; C 10.27 5.66 2.10; O 10.00 6.95 2.00; C 9.25 4.62 2.02; C 7.83 4.91 2.14; C 7.11 4.42 3.36; O 7.16 5.57 1.32; C 4.75 1.95 4.15; C 4.26 1.93 2.73; O 4.49 0.88 2.06; C 3.44 3.02 2.24; C 2.08 2.74 1.80; C 0.98 3.68 2.22; O 1.68 1.57 1.41; C 7.86 0.29 2.21; C 8.92 -0.48 1.44; O 8.57 -1.76 1.17; C 10.34 -0.41 1.92; C 11.02 0.77 2.34; C 12.21 0.71 3.26; O 10.61 1.98 2.06; C 12.29 11.81 2.79; C 11.06 11.04 2.40; O 10.73 11.15 1.16; C 10.35 10.32 3.37; C 9.15 9.61 3.15; C 8.48 8.92 4.30; O 8.54 9.50 2.03; C 3.46 5.99 4.59; C 2.77 6.42 3.32; O 3.35 6.08 2.23; C 1.56 7.15 3.44; C 0.67 7.45 2.41; C -0.36 8.52 2.53; O 0.68 6.72 1.34"}}, {"copies": 7, "per_nm²": 3.9, "each_further_copy_eV": {"rev-vdW-DF2": 6.57, "r²SCAN+rVV10": 6.89, "optB88-vdW": 6.1, "RPBE": 9.82, "range": "3.72 eV, 51% of their mean size (0.79 eV without RPBE)", "signs": "agree"}, "mean_of_all_copies_eV": {"rev-vdW-DF2": 4.65, "r²SCAN+rVV10": 5.03, "optB88-vdW": 4.36, "RPBE": 7.25}, "in_rev-vdW-DF2": {"copies_by_their_bonds": {"O to 1 Rh; O to 2 Rh": 2, "C to 1 Rh (×2); O to 1 Rh": 1, "O to 1 Rh (×2)": 1, "O to 1 Rh; O to 3 Rh": 1, "C to 1 Rh (×2); O to 1 Rh (×2)": 1, "C to 1 Rh; O to 1 Rh (×2)": 1}, "bonds_to_the_slab_Å": {"C–Rh": "2.09 to 2.23", "O–Rh": "2.01 to 2.32"}, "to_the_nearest_other_copy_Å": "2.60 to 2.89", "mean_bader_charge_e": -0.53, "work_function_eV": 3.48, "largest_move_of_a_slab_atom_Å": 0.22, "structure_Å": "C 3.57 9.01 4.58; C 2.74 9.03 3.31; O 3.38 8.89 2.21; C 1.37 9.28 3.47; C 0.49 9.51 2.40; C -0.69 10.38 2.52; O 0.73 9.02 1.24; C 0.30 13.99 3.30; C 1.72 14.43 3.15; O 2.31 15.02 4.05; C 2.48 14.03 1.92; C 2.81 12.59 1.89; C 4.22 12.20 2.22; O 1.87 11.69 2.07; C 8.43 1.69 4.05; C 9.57 1.96 3.10; O 9.30 1.92 1.85; C 10.85 2.17 3.65; C 12.02 2.47 2.94; C 13.27 2.78 3.73; O 12.15 2.50 1.67; C 6.37 4.25 2.28; C 7.82 4.53 2.17; O 8.32 4.49 0.97; C 8.61 4.80 3.27; C 10.00 5.05 3.24; C 10.66 5.32 4.58; O 10.75 5.03 2.22; C 6.20 7.79 2.85; C 7.63 7.78 2.46; O 7.88 7.51 1.21; C 8.63 8.05 3.38; C 10.02 8.15 3.13; C 10.88 8.59 4.30; O 10.62 7.94 2.03; C 10.74 12.79 2.25; C 9.56 11.94 1.90; O 9.77 10.63 1.85; C 8.21 12.44 2.06; C 7.21 11.42 2.39; C 7.02 11.15 3.86; O 6.61 10.72 1.55; C 0.02 6.32 2.25; C 1.13 5.44 1.79; O 0.80 4.30 1.31; C 2.52 5.78 2.12; C 3.25 4.67 2.71; C 3.63 4.79 4.17; O 3.48 3.59 2.12"}}, {"copies": 8, "per_nm²": 4.5, "each_further_copy_eV": {"rev-vdW-DF2": 7.24, "r²SCAN+rVV10": 7.69, "optB88-vdW": 6.94, "RPBE": 10.13, "range": "3.19 eV, 40% of their mean size (0.75 eV without RPBE)", "signs": "agree"}, "mean_of_all_copies_eV": {"rev-vdW-DF2": 4.98, "r²SCAN+rVV10": 5.36, "optB88-vdW": 4.69, "RPBE": 7.61}, "in_rev-vdW-DF2": {"copies_by_their_bonds": {"O to 1 Rh; O to 2 Rh": 1, "O to 1 Rh (×2)": 1, "C to 1 Rh; H to 1 Rh; O to 1 Rh (×2)": 1, "O to 2 Rh": 1, "C to 1 Rh (×2); O to 1 Rh": 1, "C to 1 Rh; O to 1 Rh (×2)": 1, "O to 1 Rh": 1, "O to 1 Rh; O to 3 Rh": 1}, "bonds_to_the_slab_Å": {"C–Rh": "2.10 to 2.22", "H–Rh": "1.88", "O–Rh": "2.08 to 2.38"}, "to_the_nearest_other_copy_Å": "2.58 to 2.91", "mean_bader_charge_e": -0.52, "work_function_eV": 3.96, "largest_move_of_a_slab_atom_Å": 0.4, "structure_Å": "C 10.96 6.20 4.60; C 11.03 5.35 3.35; O 10.51 5.80 2.27; C 11.63 4.09 3.52; C 11.96 3.21 2.51; C 12.60 1.90 2.80; O 11.80 3.51 1.24; C 3.04 12.06 3.57; C 3.17 10.72 2.91; O 3.30 10.61 1.63; C 3.11 9.61 3.75; C 2.58 8.38 3.34; C 2.19 7.42 4.44; O 2.28 8.05 2.15; C 4.76 5.35 4.13; C 4.47 5.04 2.68; O 4.09 6.04 1.99; C 4.68 3.78 2.05; C 4.92 2.51 2.66; C 5.15 2.22 4.12; O 5.05 1.47 1.92; C 10.08 10.17 3.64; C 9.45 9.00 2.94; O 9.81 8.89 1.66; C 8.63 8.05 3.50; C 8.13 7.92 4.84; C 8.50 8.88 5.96; O 7.36 6.98 5.12; C -0.70 8.29 2.49; C -0.26 9.71 2.47; O 0.26 10.24 3.46; C -0.61 10.47 1.24; C -0.35 11.94 1.31; C -1.40 12.81 1.93; O 0.92 12.31 1.57; C 7.90 0.49 1.80; C 8.53 1.84 1.66; O 9.76 1.96 2.00; C 7.73 3.00 1.31; C 7.81 4.27 2.04; C 8.15 4.24 3.49; O 7.50 5.36 1.49; C 14.05 5.53 2.22; C 14.74 4.24 2.43; O 15.06 3.58 1.35; C 14.98 3.84 3.74; C 15.48 2.60 4.23; C 15.38 2.38 5.74; O 15.94 1.69 3.52; C 7.57 12.80 4.27; C 7.51 11.92 3.03; O 8.27 12.28 2.07; C 6.67 10.78 3.09; C 6.55 9.74 2.16; C 5.77 8.51 2.41; O 7.13 9.78 0.99"}}], "denser_layers": "With 9 copies PET-MAD's relaxations left no such layer: two copies came within bonding distance (21 starts); a copy rose out of contact with the slab (11 starts). DFT didn't try that count. Beyond 7 in the cell further copies bind over 3.5 eV more weakly than a lone one in rev-vdW-DF2, so those rows are forced packings. A real layer may saturate well before that.", "whether_the_methods_agree_on_further_copies": {"margin_eV": 0.05, "on_each_member's_sign": {"agree": 8, "disagree": 0}, "on_each_pair's_order": {"agree": 23, "disagree": 1, "too_close_to_tell": 4}}, "run_times": ["a search for a fragment's layers with the learned potential PET-MAD (260 atoms): 11,988 s on 16 vCPUs (AMD EPYC).", "anneals by molecular dynamics, and relaxations with a learned potential, and not DFT, 8 runs (134 to 232 atoms): 125 to 150 s each on one shared H100.", "relaxations with a learned potential, and not DFT, 8 runs (134 to 232 atoms): 2 to 6 s each on one shared H100.", "rev-vdW-DF2 relaxation of a slab in our DFT code, 35 runs (120 to 232 atoms): 93 to 1,946 s each on 16 vCPUs (AMD EPYC, Intel Xeon).", "rev-vdW-DF2 single point on a slab in our DFT code, with a search for lower electronic states, 10 runs (120 to 232 atoms): 92 to 748 s each on 16 vCPUs (AMD EPYC).", "r²SCAN+rVV10 single point on a slab in our DFT code, with a search for lower electronic states, 9 runs (120 to 232 atoms): 231 to 465 s each on 16 vCPUs (AMD EPYC, Intel Xeon).", "optB88-vdW single point on a slab in our DFT code, with a search for lower electronic states, 9 runs (120 to 232 atoms): 97 to 247 s each on 16 vCPUs (AMD EPYC, Intel Xeon).", "RPBE single point on a slab in our DFT code, with a search for lower electronic states, 9 runs (120 to 232 atoms): 76 to 146 s each on 16 vCPUs (AMD EPYC)."]}